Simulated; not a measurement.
{"formula": "K3LiRhO4", "space_group": "C2/c", "property": "band gap", "method": {"name": "HSE06, without phonons or spin–orbit coupling", "program": "dft", "known_error": "In our one test on a magnet of a 4d or 5d metal HSE06's gap was about 2 eV wider than the measured one, and in 44 magnetic insulators of 3d metals it missed by 0.7 eV on average."}, "notes": ["Whether the gap is direct is judged in the zone of the magnetic cell, which is twice as large as the crystal's primitive cell and folds its bands.", "Excitations within a partly filled d shell can absorb light far below this gap.", "The remaining notes are on the crystal's structure and ground state.", "r²SCAN can choose the wrong magnetic order, or give one to a crystal that really has none."], "caution": "The crystal's structure or ground state is in some doubt; see the notes after the results.", "values": {"band_gap_eV": 2.78, "gap_type": "direct", "least_direct_gap_eV": 2.78}, "structure": {"cell": {"a": 10.67, "b": 9.595, "c": 5.847, "beta": 104.56}, "sites": [["K", "4e", 0, 0.0955, 0.25], ["K", "8f", 0.1551, 0.4106, 0.4771], ["Li", "4e", 0, 0.7696, 0.25], ["Rh", "4c", 0.25, 0.25, 0], ["O", "8f", 0.0892, 0.3234, 0.0304], ["O", "8f", 0.1573, 0.1381, 0.741]], "relaxed_in": "r²SCAN", "starting_structure": "a calculated one from the Open Quantum Materials Database"}, "ground_state": {"method": "r²SCAN", "program": "dft", "energy_above_hull_meV_per_atom": 0, "band_gap_eV": 1.37, "magnetic_order": "antiferromagnetic"}, "notes_on_the_results": {"notes": ["The remaining notes are on the crystal's structure and ground state.", "The ground state leaves out spin–orbit coupling, which is strong on Rh, and can change or remove the moments, and with them the order and any gap."]}, "run_times": {"this_property": ["HSE06 single point with band energies (36 atoms, 16 k-points, bands at 5 k-points, spin-polarised): 1.7 min on 32 vCPUs (Intel Xeon)."]}}